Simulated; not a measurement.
{"formula": "CoRh2Se4", "space_group": "C2/m", "property": "surface energy and work function", "of": {"face": "(1 0 0)", "terminations": ["2 Se, with Rh at 1.23 Å beneath it as cut", "Co, with 2 Se at 1.40 Å beneath it as cut"]}, "method": {"name": "r²SCAN on a slab", "program": "dft", "known_error": "In our r²SCAN tests on four faces of Fe and Ni, work functions were 0.25 to 1.0 eV too low, and Fe's mean surface energy matched measurement; other magnets' are untested."}, "notes": ["The slab was started in the crystal's magnetic order, and no other was tried at the face.", "The surface stress is rough: in our test on one face of a metal, it went from 0.8 to 1.9 N/m with the mesh and the thickness.", "The moments are sizes, for each element's outermost atoms, however deep those lie. Each is within a sphere whose radius is about 0.4 of its atom's shortest bond, so a change in that bond at the face changes the value by that alone.", "The cut breaks 12.4 Co–Se (2.54 to 2.58 Å) and 4.1 Co–Rh (2.75 Å) bonds per nm², for the two new faces together.", "The slab's two sides differ, so its energy and stress are their means, and any pair of numbers is in the order of the terminations.", "The slab is bare and stoichiometric. A learned potential (PET-OMat) chose its cut and starting positions, from which r²SCAN relaxed it, with its middle held. A reconstruction may have been missed, and no other thickness was tried.", "The remaining notes are on the crystal's structure and ground state.", "A real form can lie above another if it is made at high pressure or temperature. DFT can also misrank two forms, as r²SCAN puts rutile above anatase, and hcp Co above bcc.", "A non-collinear magnetic order, of which none was calculated, may be lower.", "r²SCAN can give a metal moments that are too large, or that the real one lacks, and can choose the wrong order."], "caution": "The crystal's structure or ground state is in some doubt; see the notes after the results.", "structure": {"cell": {"a": 12.608, "b": 3.728, "c": 6.479, "beta": 121.24}, "sites": [["Co", "2a", 0, 0, 0], ["Rh", "4i", 0.2553, 0, 0.265], ["Se", "4i", 0.1294, 0, 0.4578], ["Se", "4i", 0.3689, 0, 0.034]], "relaxed_in": "r²SCAN", "starting_structure": "a calculated one from the Materials Project", "slab": {"atoms": 28, "thickness_A": 10.8, "surface_cell": {"a": 7.47, "b": 7.48, "gamma": 59.8}}}, "values": {"mean_surface_energy_J_per_m2": 0.7, "work_function_eV": [5.9, 4.12], "mean_tensile_surface_stress_averaged_over_directions_N_per_m": 1.4, "outer_atoms_move_out_from_slab_middle_A": [{"Se": -0.03}, {"Co": -0.23}], "moment_within_spheres_of_topmost_atoms_μB": [{"Co": 2.14}, {"Co": 1.87}], "their_moment_within_spheres_in_the_crystal_μB": [{"Co": 2.19}, {"Co": 2.19}]}, "ground_state": {"method": "r²SCAN", "program": "dft", "energy_above_hull_meV_per_atom": 34, "magnetic_order": "antiferromagnetic"}, "notes_on_the_results": {"notes": ["Another cut of this face gives 0.52 J/m².", "The remaining notes are on the crystal's structure and ground state.", "The crystal lies 34 meV per atom above another structure of this formula, one from our own calculations in space group Fd-3m.", "The ground state's bands, in r²SCAN, touch or overlap only slightly, and that functional can close a real gap."]}, "run_times": {"this_property": ["The learned potential PET-OMat, first guess at the structure, which DFT may not use (14 atoms): 12 s on 4 vCPUs (AMD EPYC).", "The learned potential PET-OMat, screening and relaxations of candidate slabs, 3 runs (at most 96 atoms): from 61 s (1 face) to 5.9 min (16 faces) on 16 vCPUs, summing to 8.1 min.", "r²SCAN relaxation in a fixed cell, 5 runs (28 atoms, spin-polarised, cell with vacuum): from 62 s (30 k-points, 7 steps) to 6.5 min (30 k-points, 15 steps) on 16 vCPUs (AMD EPYC), summing to 13 min.", "r²SCAN single point, 8 runs (spin-polarised): from 78 s (14 atoms, 832 k-points) to 3.1 min (28 atoms, 72 k-points, cell with vacuum) on 16 vCPUs (AMD EPYC), summing to 16 min.", "r²SCAN single point with band energies (28 atoms, 64 k-points, bands at 20 k-points, spin-polarised, cell with vacuum): 3.5 min on 16 vCPUs (AMD EPYC).", "Together these used 11 vCPU-hours.", "These runs were for 5 cuts of its faces together."]}}